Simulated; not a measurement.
{"formula": "Tl2RaS2", "space_group": "R-3m", "property": "refractive index and optical absorption", "method": {"name": "r²SCAN+rVV10 by independent particles, moved to HSE06's gap, without excitons, local fields, phonons or spin–orbit coupling", "program": "dft", "known_error": "In our tests on 54 crystals with direct gaps over 1.2 eV, it missed the refractive index measured below the gap by 3% on average, while Abbe numbers were about a quarter too high, and absorption near the edge was often only half the measured."}, "notes": ["Local fields would lower the index and the absorption most for light polarised perpendicular to its layers. In our tests on four layered semiconductors, that index less the one within the layers was 0.2 to 0.6 too high, so a large birefringence may be half the real one, and a small one many times too small or of the wrong sign. If p, d or f levels of Tl form a band edge, spin–orbit coupling mixes them, which can shrink the spread between polarisations.", "The onsets share the error of HSE06's gap. In our tests on 56 compounds of Tl, Pb or Bi, HSE06 without spin–orbit coupling missed the measured gap by 0.5 eV on average, and was usually too wide.", "The remaining notes are on the crystal's structure and ground state.", "Nearly all the compounds of Ra from which the hull is built are copies of like elements' compounds, so a missing competing phase is likelier than usual.", "The gap in r²SCAN+rVV10 is typically 20 to 30% too narrow, by our tests.", "With spin–orbit coupling a gap in r²SCAN+rVV10 is usually too narrow, so it needn't be nearer the real one than the gap without."], "caution": "Some of these results are doubtful; see the notes after them.", "structure": {"cell": {"a": 4.462, "c": 27.811}, "sites": [["Tl", "6c", 0, 0, 0.2086], ["Ra", "3a", 0, 0, 0], ["S", "6c", 0, 0, 0.4028]], "relaxed_in": "r²SCAN+rVV10", "starting_structure": "a guess, made by putting other elements into another crystal's structure, with its cell estimated from like compounds, by learned potentials and a fit to DFT's volumes"}, "values": {"refractive_index_at_long_wavelengths": 2.68, "electronic_permittivity": 7.18, "refractive_index_at_589_nm": 2.99, "refractive_index_at_589_nm_by_polarisation": {"across c": 2.98, "along c": 3.01}, "birefringence_at_long_wavelengths": 0.018, "birefringence_at_589_nm": 0.027, "abbe_number": null, "onset_of_direct_absorption_at_1_per_μm_eV": 2.66, "onset_above_band_gap_eV": 0.37, "onset_of_direct_absorption_at_10_per_μm_eV": 3.18, "direct_absorption_at_589_nm_per_μm": 0, "efficiency_of_an_ideal_solar_cell_0.5_μm_thick_by_direct_absorption_percent": 11.1}, "ground_state": {"method": "r²SCAN+rVV10", "program": "dft", "energy_above_hull_meV_per_atom": 12, "magnetic_order": "none"}, "notes_on_the_results": {"notes": ["Every transition is moved up by 0.31 eV, which makes the least direct gap 2.30 eV, as in HSE06. That is also its band gap.", "The transition across r²SCAN+rVV10's least direct gap, at Γ, is allowed: its Kane energy 2|p|²/m is 1.28 eV, as a mean over polarisations (0.00 across c and 3.8 along c).", "Direct absorption that is under 1 per μm, but can still matter in a thick piece, begins at the least direct gap of 2.30 eV.", "Some polarisation reaches 1 per μm at 2.37 eV, and at 2.70 eV all of them do, a spread of 0.33 eV. By axis, it is first reached at 2.70 eV across c and 2.37 eV along c.", "Up to 9 eV, the mean ε₂, smoothed by 0.1 eV, has peaks of 22 at 4.4 eV and 3.6 at 7.8 eV.", "The mean index rises by 0.3449 from 656 to 486 nm, for an Abbe number of 5.8, which doesn't count, since the crystal absorbs at or near those wavelengths.", "Sunlight (AM1.5G) offers 9.0 mA/cm² above the band gap of 2.30 eV, of which a film 500 nm thick on a mirror, with no reflection at its front, absorbs 6.1. With only the radiative loss of a perfect absorber with that gap, a film's efficiency would be 11.1%.", "Spin–orbit coupling, which is left out, narrows the least direct gap by 0.24 eV, and may move the onsets by as much. The absorption at 589 nm could then be much stronger."]}, "run_times": {"this_property": ["HSE06 single point with band energies (5 atoms, 50 k-points, bands at 2 k-points): 9 s on 16 vCPUs (Intel Xeon).", "r²SCAN+rVV10 single point with independent-particle optics, 2 runs (5 atoms, 100 k-points): 32 s (1 k-point for the optics, 16 empty bands) and 98 s (34 empty bands, k·p interpolation between the k-points) on 4 vCPUs (Intel Xeon).", "Together these used 11 vCPU-minutes."]}}